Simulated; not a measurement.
{"formula": "UO2(IO3)2", "space_group": "P2_1/c", "property": "infrared spectrum", "method": {"name": "r²SCAN, from the harmonic vibrations at Γ and the Born charges", "program": "dft", "known_error": "In our tests of r²SCAN on 200 measured infrared and Raman lines of 41 crystals, half of the frequencies were within 1.6% and nine in ten within 7%, soft ones worst, but no intensity was compared with a measurement."}, "notes": ["By symmetry, the optical modes are 15Ag + 15Bg, seen in Raman spectra alone; and 17Au + 16Bu, seen in infrared spectra alone.", "Only a few kinds of bond are examined in naming a mode's motion, so it may also stretch others.", "The lines are at their harmonic, transverse frequencies. Stability away from Γ wasn't calculated. Intensities are areas, averaged over directions and for a mole of the formula as it's written. A relative one has the largest as 100, and is null where symmetry forbids the line. Brackets give the direction of the field that is absorbed. Only the main shares of the kinetic energy are given.", "In our test on UO₂F₂, two programs' U–O stretches differed by 5 to 7%.", "The values leave out spin–orbit coupling.", "The remaining notes are on the crystal's structure and ground state.", "Where empty 5f levels set the gap, that in r²SCAN can be far narrower than a hybrid functional's, and we haven't tested it against measurement.", "With spin–orbit coupling a gap in r²SCAN is usually too narrow, so it needn't be nearer the real one than the gap without."], "values": {"infrared_active_lines": 33, "strongest_line_cm-1": 654, "its_intensity_km_per_mol": 1606, "total_intensity_km_per_mol": 9857, "highest_polar_longitudinal_frequency_cm-1": 962, "lines": [{"frequency_cm-1": 29, "symmetry": "Au (∥ b)", "relative_intensity": 0, "raman_active": false, "kinetic_energy": "U 53%, I 26%, O 21%", "motion": "shifts UO₂ groups"}, {"frequency_cm-1": 43, "symmetry": "Au (∥ b)", "relative_intensity": 2, "raman_active": false, "kinetic_energy": "U 62%, I 20%, O 18%", "motion": "shifts UO₂ groups"}, {"frequency_cm-1": 52, "symmetry": "Bu (⊥ b)", "relative_intensity": 3, "raman_active": false, "kinetic_energy": "U 56%, I 23%, O 22%", "motion": "shifts UO₂ groups"}, {"frequency_cm-1": 62, "symmetry": "Ag", "relative_intensity": null, "raman_active": true, "kinetic_energy": "I 73%, O 27%", "motion": "shifts IO₃ groups"}, {"frequency_cm-1": 73, "symmetry": "Ag", "relative_intensity": null, "raman_active": true, "kinetic_energy": "I 71%, O 29%", "motion": "shifts IO₃ groups"}, {"frequency_cm-1": 75, "symmetry": "Bg", "relative_intensity": null, "raman_active": true, "kinetic_energy": "I 61%, O 39%", "motion": "shifts IO₃ groups"}, {"frequency_cm-1": 81, "symmetry": "Bu (⊥ b)", "relative_intensity": 0, "raman_active": false, "kinetic_energy": "O 39%, I 38%, U 24%"}, {"frequency_cm-1": 88, "symmetry": "Ag", "relative_intensity": null, "raman_active": true, "kinetic_energy": "O 97%", "motion": "turns IO₃ groups"}, {"frequency_cm-1": 107, "symmetry": "Bu (⊥ b)", "relative_intensity": 1, "raman_active": false, "kinetic_energy": "U 44%, I 29%, O 27%", "motion": "stretches U–I"}, {"frequency_cm-1": 111, "symmetry": "Au (∥ b)", "relative_intensity": 0, "raman_active": false, "kinetic_energy": "I 53%, U 30%, O 18%", "motion": "shifts IO₃ groups"}, {"frequency_cm-1": 113, "symmetry": "Bg", "relative_intensity": null, "raman_active": true, "kinetic_energy": "I 81%, O 19%", "motion": "shifts IO₃ groups"}, {"frequency_cm-1": 132, "symmetry": "Au (∥ b)", "relative_intensity": 2, "raman_active": false, "kinetic_energy": "I 51%, U 31%, O 18%", "motion": "shifts IO₃ groups"}, {"frequency_cm-1": 139, "symmetry": "Bg", "relative_intensity": null, "raman_active": true, "kinetic_energy": "O 52%, I 48%", "motion": "shifts IO₃ groups"}, {"frequency_cm-1": 144, "symmetry": "Bg", "relative_intensity": null, "raman_active": true, "kinetic_energy": "O 62%, I 38%"}, {"frequency_cm-1": 150, "symmetry": "Bu (⊥ b)", "relative_intensity": 0, "raman_active": false, "kinetic_energy": "O 59%, I 22%, U 19%"}, {"frequency_cm-1": 152, "symmetry": "Bg", "relative_intensity": null, "raman_active": true, "kinetic_energy": "O 99%", "motion": "turns IO₃ groups"}, {"frequency_cm-1": 153, "symmetry": "Ag", "relative_intensity": null, "raman_active": true, "kinetic_energy": "O 72%, I 28%"}, {"frequency_cm-1": 155, "symmetry": "Au (∥ b)", "relative_intensity": 4, "raman_active": false, "kinetic_energy": "O 48%, U 27%, I 25%", "motion": "stretches U–I"}, {"frequency_cm-1": 159, "symmetry": "Ag", "relative_intensity": null, "raman_active": true, "kinetic_energy": "I 56%, O 44%", "motion": "shifts IO₃ groups"}, {"frequency_cm-1": 166, "symmetry": "Au (∥ b)", "relative_intensity": 0, "raman_active": false, "kinetic_energy": "O 92%", "motion": "turns IO₃ groups"}, {"frequency_cm-1": 177, "symmetry": "Bu (⊥ b)", "relative_intensity": 2, "raman_active": false, "kinetic_energy": "O 73%, I 18%", "motion": "turns IO₃ groups"}, {"frequency_cm-1": 191, "symmetry": "Bu (⊥ b)", "relative_intensity": 2, "raman_active": false, "kinetic_energy": "O 46%, I 31%, U 23%", "motion": "stretches U–I"}, {"frequency_cm-1": 194, "symmetry": "Ag", "relative_intensity": null, "raman_active": true, "kinetic_energy": "O 93%", "motion": "turns UO₂ groups"}, {"frequency_cm-1": 197, "symmetry": "Bg", "relative_intensity": null, "raman_active": true, "kinetic_energy": "O 97%", "motion": "turns UO₂ groups"}, {"frequency_cm-1": 222, "symmetry": "Au (∥ b)", "relative_intensity": 6, "raman_active": false, "kinetic_energy": "O 74%, I 17%", "motion": "turns IO₃ groups"}, {"frequency_cm-1": 224, "symmetry": "Ag", "relative_intensity": null, "raman_active": true, "kinetic_energy": "O 93%"}, {"frequency_cm-1": 238, "symmetry": "Au (∥ b)", "relative_intensity": 6, "raman_active": false, "kinetic_energy": "O 87%", "motion": "bends UO₂ groups"}, {"frequency_cm-1": 241, "symmetry": "Bu (⊥ b)", "relative_intensity": 12, "raman_active": false, "kinetic_energy": "O 90%", "motion": "bends UO₂ groups"}, {"frequency_cm-1": 244, "symmetry": "Au (∥ b)", "relative_intensity": 6, "raman_active": false, "kinetic_energy": "O 82%, U 17%", "motion": "bends UO₂ groups"}, {"frequency_cm-1": 246, "symmetry": "Bg", "relative_intensity": null, "raman_active": true, "kinetic_energy": "O 92%"}, {"frequency_cm-1": 251, "symmetry": "Bu (⊥ b)", "relative_intensity": 1, "raman_active": false, "kinetic_energy": "O 85%", "motion": "bends UO₂ groups"}, {"frequency_cm-1": 261, "symmetry": "Ag", "relative_intensity": null, "raman_active": true, "kinetic_energy": "O 95%", "motion": "bends IO₃ groups"}, {"frequency_cm-1": 271, "symmetry": "Bu (⊥ b)", "relative_intensity": 3, "raman_active": false, "kinetic_energy": "O 85%", "motion": "bends IO₃ groups"}, {"frequency_cm-1": 274, "symmetry": "Bg", "relative_intensity": null, "raman_active": true, "kinetic_energy": "O 95%", "motion": "bends IO₃ groups"}, {"frequency_cm-1": 278, "symmetry": "Au (∥ b)", "relative_intensity": 0, "raman_active": false, "kinetic_energy": "O 93%", "motion": "bends IO₃ groups"}, {"frequency_cm-1": 345, "symmetry": "Au (∥ b)", "relative_intensity": 19, "raman_active": false, "kinetic_energy": "O 93%", "motion": "turns IO₃ groups"}, {"frequency_cm-1": 347, "symmetry": "Bu (⊥ b)", "relative_intensity": 11, "raman_active": false, "kinetic_energy": "O 88%", "motion": "bends IO₃ groups"}, {"frequency_cm-1": 348, "symmetry": "Ag", "relative_intensity": null, "raman_active": true, "kinetic_energy": "O 89%", "motion": "bends IO₃ groups"}, {"frequency_cm-1": 351, "symmetry": "Bg", "relative_intensity": null, "raman_active": true, "kinetic_energy": "O 86%", "motion": "bends IO₃ groups"}, {"frequency_cm-1": 354, "symmetry": "Au (∥ b)", "relative_intensity": 2, "raman_active": false, "kinetic_energy": "O 83%, I 15%", "motion": "bends IO₃ groups"}, {"frequency_cm-1": 358, "symmetry": "Bu (⊥ b)", "relative_intensity": 56, "raman_active": false, "kinetic_energy": "O 90%", "motion": "turns IO₃ groups"}, {"frequency_cm-1": 363, "symmetry": "Ag", "relative_intensity": null, "raman_active": true, "kinetic_energy": "O 92%", "motion": "turns IO₃ groups"}, {"frequency_cm-1": 369, "symmetry": "Bg", "relative_intensity": null, "raman_active": true, "kinetic_energy": "O 90%", "motion": "turns IO₃ groups"}, {"frequency_cm-1": 431, "symmetry": "Au (∥ b)", "relative_intensity": 42, "raman_active": false, "kinetic_energy": "O 88%", "motion": "bends IO₃ groups"}, {"frequency_cm-1": 462, "symmetry": "Bu (⊥ b)", "relative_intensity": 60, "raman_active": false, "kinetic_energy": "O 93%", "motion": "bends IO₃ groups"}, {"frequency_cm-1": 469, "symmetry": "Ag", "relative_intensity": null, "raman_active": true, "kinetic_energy": "O 93%", "motion": "bends IO₃ groups"}, {"frequency_cm-1": 474, "symmetry": "Bg", "relative_intensity": null, "raman_active": true, "kinetic_energy": "O 91%", "motion": "bends IO₃ groups"}, {"frequency_cm-1": 623, "symmetry": "Au (∥ b)", "relative_intensity": 78, "raman_active": false, "kinetic_energy": "O 93%", "motion": "stretches I–O antisymmetrically"}, {"frequency_cm-1": 654, "symmetry": "Bu (⊥ b)", "relative_intensity": 100, "raman_active": false, "kinetic_energy": "O 93%", "motion": "stretches I–O antisymmetrically"}, {"frequency_cm-1": 678, "symmetry": "Ag", "relative_intensity": null, "raman_active": true, "kinetic_energy": "O 95%", "motion": "stretches I–O antisymmetrically"}, {"frequency_cm-1": 687, "symmetry": "Bg", "relative_intensity": null, "raman_active": true, "kinetic_energy": "O 95%", "motion": "stretches I–O antisymmetrically"}, {"frequency_cm-1": 713, "symmetry": "Au (∥ b)", "relative_intensity": 32, "raman_active": false, "kinetic_energy": "O 94%", "motion": "stretches I–O"}, {"frequency_cm-1": 741, "symmetry": "Bu (⊥ b)", "relative_intensity": 22, "raman_active": false, "kinetic_energy": "O 93%", "motion": "stretches I–O"}, {"frequency_cm-1": 749, "symmetry": "Ag", "relative_intensity": null, "raman_active": true, "kinetic_energy": "O 96%", "motion": "stretches I–O"}, {"frequency_cm-1": 750, "symmetry": "Bg", "relative_intensity": null, "raman_active": true, "kinetic_energy": "O 95%", "motion": "stretches I–O"}, {"frequency_cm-1": 782, "symmetry": "Bu (⊥ b)", "relative_intensity": 27, "raman_active": false, "kinetic_energy": "O 88%", "motion": "stretches I–O"}, {"frequency_cm-1": 783, "symmetry": "Ag", "relative_intensity": null, "raman_active": true, "kinetic_energy": "O 88%", "motion": "stretches I–O"}, {"frequency_cm-1": 816, "symmetry": "Au (∥ b)", "relative_intensity": 45, "raman_active": false, "kinetic_energy": "O 91%", "motion": "stretches I–O"}, {"frequency_cm-1": 840, "symmetry": "Bg", "relative_intensity": null, "raman_active": true, "kinetic_energy": "O 98%", "motion": "stretches U–O symmetrically"}, {"frequency_cm-1": 840, "symmetry": "Ag", "relative_intensity": null, "raman_active": true, "kinetic_energy": "O 98%", "motion": "stretches U–O symmetrically"}, {"frequency_cm-1": 859, "symmetry": "Bg", "relative_intensity": null, "raman_active": true, "kinetic_energy": "O 89%", "motion": "stretches I–O"}, {"frequency_cm-1": 894, "symmetry": "Au (∥ b)", "relative_intensity": 8, "raman_active": false, "kinetic_energy": "O 88%", "motion": "stretches U–O antisymmetrically"}, {"frequency_cm-1": 909, "symmetry": "Bu (⊥ b)", "relative_intensity": 59, "raman_active": false, "kinetic_energy": "O 87%", "motion": "stretches U–O antisymmetrically"}]}, "structure": {"cell": {"a": 4.247, "b": 16.581, "c": 5.731, "beta": 117.58}, "sites": [["U", "2a", 0, 0, 0], ["I", "4e", 0.4011, 0.162, 0.7202], ["O", "4e", 0.1635, 0.6306, 0.7439], ["O", "4e", 0.1816, 0.0554, 0.3013], ["O", "4e", 0.4214, 0.0642, 0.8883], ["O", "4e", 0.4443, 0.7261, 0.4964]], "relaxed_in": "r²SCAN", "starting_structure": "a measured one from the Crystallography Open Database"}, "ground_state": {"method": "r²SCAN", "program": "dft", "energy_above_hull_meV_per_atom": 0, "magnetic_order": "none"}, "notes_on_the_results": {"notes": ["The Born charges, as means over directions and each element's atoms, are 5.75 for U, 4.91 for I and −1.95 for O. A line's dipole needn't follow from the mean Born charges, since their principal values run from 3.45 to 6.09 for I and from −3.89 to −0.60 for O."]}, "run_times": {"this_property": ["r²SCAN DFPT Γ-point phonons, permittivity and Born charges with their ground state (22 atoms, 40 k-points, 96-point k-mesh for the field's response in a reduced basis): 22 min on 16 vCPUs (Intel Xeon)."]}}